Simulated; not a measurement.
{"material": "Pm-3m LaPb₃(100) on I4/m Nb₄N₅(001)", "family": "joints between two conductors", "design": {"substrate": "Nb4N5", "film": "LaPb3", "fit": 1}, "method": "One abrupt interface between two stoichiometric slabs in vacuum, at 0 K, with the film strained to the substrate. Indices are on the axes of each space group's standard setting. Each crystal was relaxed beforehand in r²SCAN+rVV10 in VASP. The learned potential PET-MAD ranked its faces and endings, and with D3 chose the arrangement, and but for magnetic metals and some other magnets set the film's thinning and inner displacements and each slab's far face, which DFT holds as they are. r²SCAN+rVV10 in our DFT code (PAW, 480 eV, dipole correction) relaxed up to 6 Å on each side of the interface, and the same atoms of each slab alone, for up to three pairs of endings. The values are those of the pair with the highest work of separation less the cost of its two cuts, which is the potential's less what the bare slabs gain in DFT.", "check_against_measurements": {"summary": "The works were compared with published values for 30 pairs. The 6 pairs of solid elements, whose values rest on estimated surface energies, were 0.27 J/m² off (root mean square), but the 24 of a metal on a carbide, nitride or boride, mostly measured as liquid drops and then raised by 28% (the median by which the solid metals' calculated surface energies exceed their liquids' measured surface tensions), were 1.3 J/m² too high on average, and their differences hardly beat predicting none (1.15 against 1.26 J/m²). The work functions of 41 faces, nearly all of elements, were 0.31 eV off, and 0.11 eV too low on average. Works between other compounds, and the distance, are unchecked. About a fifth of the library was added after this comparison: most of its magnets, ordered alloys and semimetals, every crystal of over 24 atoms, and those with Pr, Nd or a noble gas.", "properties": {"work of separation": {"bar": "missed, with an error in a change of 1.18 J/m², against a bar of 0.45 and 1.44 for predicting no change", "least_change_taken_as_resolved": "1.45 J/m²"}, "contact potential": {"bar": "missed, with an error in a change of 0.41 eV, against a bar of 0.30 and 0.82 for predicting no change", "least_change_taken_as_resolved": "0.45 eV"}}}, "warnings": ["Nothing tests how far the two crystals would react in time, or whether this interface could be grown. Other faces, endings or oxygen contents can give very different values."], "caution": "Some of these results are doubtful; see the notes after them.", "substrate": {"formula": "Nb4N5", "space_group": "I4/m", "lattice_lengths_A": [6.866, 6.866, 4.275], "face": "(001)", "cells_in_the_ending": 1, "outer_planes_before_relaxing": "Nb₄N₅, Nb₄N₅ at 2.1 Å", "on_the_relaxed_bare_face": "each element's outermost atom lies at a depth of 0.0 Å for N and 0.4 Å for Nb", "bare_work_function_eV": 3.08}, "film": {"formula": "LaPb3", "space_group": "Pm-3m", "lattice_lengths_A": [4.921, 4.921, 4.921], "face": "(100)", "cells_in_the_ending": 1, "outer_planes_before_relaxing": "LaPb, Pb₂ at 2.5 Å", "on_the_relaxed_bare_face": "each element's outermost atom lies at a depth of 0.0 Å for Pb and 0.2 Å for La", "note": "The lattice lengths are the unstrained crystal's, and the bare levels the strained film's.", "bare_work_function_eV": 3.29}, "fit": "2 cells of LaPb₃(100) on 1 of Nb₄N₅(001), with [01-1] along [100], in 47.1 Å² and 78 atoms; the film is strained by −1.4% and −1.4% in the plane and +2.0% along its normal", "values": {"work_of_separation_J_per_m2": 1.97, "shortest_distance_across_A": 2.53, "contact_potential_eV": 0.21}, "standard_errors": {}, "definitions": {"work_of_separation_J_per_m2": "The energy to part the interface into two relaxed slabs, with the film still strained.", "shortest_distance_across_A": "The shortest distance between an atom of the substrate and one of the film.", "contact_potential_eV": "The film's work function less the substrate's, on the bare faces that join."}, "search": ["the learned potential PET-MAD, with D3's dispersion, relaxed 32 placings of 2 pairs of endings, and has a work of separation of 1.78 J/m² for this one", "Nb₄N₅ ends, before relaxing and in one cell of its face, in Nb₄N₅, Nb₄N₅ at 2.1 Å", "LaPb₃ ends, before relaxing and in one cell of its face, in LaPb, Pb₂ at 2.5 Å"], "other_endings": ["in the same DFT with LaPb₃ ending in Pb₂, LaPb at 2.5 Å, which ranks 1.08 J/m² behind: contact potential +1.06 eV and work of separation 0.89 J/m², with a bare work function of 4.14 eV for LaPb₃ and Pb–Nb nearest across (its joined cell's furthest atom, of Pb, moved 0.19 Å)"], "bonding": "shortest distance across 2.53 Å (La–N, the film's atom first); contacts within 1.17 times their covalent radii and 0.7 Å of both atoms' shortest: La–N 10.6 per nm² at 2.53–2.65 Å, Pb–Nb 8.5 per nm² at 3.27–3.28 Å", "structure": {"cell_A": [[6.866, 0.0, 0.0], [0.0, 6.866, 0.0], [0.0, 0.0, 40.32]], "symbols": "Nb Nb Nb Nb N N N N N Nb Nb Nb Nb N N N N N Nb Nb Nb Nb N N N N N Nb Nb Nb Nb N N N N N Nb Nb Nb Nb N N N N N Nb Nb Nb Nb N N N N N Pb Pb La Pb Pb Pb La Pb Pb Pb La Pb Pb Pb La Pb Pb Pb La Pb Pb Pb La Pb", "substrate_atoms": 54, "positions_from_the_learned_potential_A": [[1.38, 4.21, 7.39], [5.49, 2.65, 7.39], [2.66, 1.38, 7.39], [4.21, 5.48, 7.39], [3.43, 3.43, 7.06], [6.18, 4.71, 7.2], [0.69, 2.15, 7.2], [2.16, 6.18, 7.2], [4.71, 0.68, 7.2], [4.92, 0.68, 9.38], [1.95, 6.19, 9.38], [6.19, 4.92, 9.37], [0.68, 1.94, 9.38], [0.0, 6.86, 9.41], [2.78, 1.38, 9.35], [4.08, 5.48, 9.35], [5.48, 2.78, 9.35], [1.38, 4.08, 9.36], [1.48, 4.15, 11.51], [5.39, 2.71, 11.51], [2.71, 1.47, 11.51], [4.15, 5.39, 11.51], [3.43, 3.43, 11.52], [6.21, 4.75, 11.52], [0.65, 2.12, 11.52], [2.11, 6.22, 11.52], [4.75, 0.64, 11.52], [4.91, 0.71, 13.64], [1.95, 6.15, 13.64], [6.15, 4.91, 13.64], [0.71, 1.95, 13.64], [0.0, 6.86, 13.62], [2.78, 1.32, 13.62], [4.08, 5.56, 13.62], [5.55, 2.79, 13.62], [1.31, 4.08, 13.62], [1.47, 4.15, 15.78], [5.4, 2.72, 15.78], [2.72, 1.47, 15.78], [4.14, 5.4, 15.78], [3.43, 3.43, 15.65], [6.22, 4.8, 15.78], [0.64, 2.08, 15.78], [2.07, 6.23, 15.78], [4.79, 0.64, 15.78], [4.8, 0.75, 17.81], [2.06, 6.12, 17.81], [6.12, 4.8, 17.81], [0.75, 2.06, 17.81], [0.0, 0.0, 18.23], [2.77, 1.39, 17.97], [4.1, 5.48, 17.97], [5.48, 2.77, 17.97], [1.38, 4.1, 17.97], [5.14, 1.73, 33.26], [1.71, 1.72, 33.26], [3.42, 3.44, 30.44], [3.43, 0.01, 30.97], [5.14, 1.72, 28.07], [1.71, 1.72, 28.07], [3.43, 3.44, 25.56], [3.43, 0.01, 25.56], [5.15, 1.89, 23.02], [1.88, 1.73, 23.02], [3.44, 3.44, 19.36], [3.42, 0.0, 20.71], [1.71, 5.16, 33.26], [5.15, 5.16, 33.26], [6.85, 0.01, 30.44], [6.86, 3.44, 30.97], [1.71, 5.16, 28.07], [5.14, 5.16, 28.07], [6.86, 0.01, 25.56], [6.86, 3.44, 25.56], [1.72, 5.0, 23.02], [4.99, 5.15, 23.02], [6.86, 0.01, 20.8], [0.0, 3.44, 20.71]], "relaxed_positions_A": [[1.38, 4.21, 7.39], [5.49, 2.65, 7.39], [2.66, 1.38, 7.39], [4.21, 5.48, 7.39], [3.43, 3.43, 7.06], [6.18, 4.71, 7.2], [0.69, 2.15, 7.2], [2.16, 6.18, 7.2], [4.71, 0.68, 7.2], [4.92, 0.68, 9.38], [1.95, 6.19, 9.38], [6.19, 4.92, 9.37], [0.68, 1.94, 9.38], [0.0, 6.86, 9.41], [2.78, 1.38, 9.35], [4.08, 5.48, 9.35], [5.48, 2.78, 9.35], [1.38, 4.08, 9.36], [1.48, 4.15, 11.51], [5.39, 2.71, 11.51], [2.71, 1.47, 11.51], [4.15, 5.39, 11.51], [3.43, 3.43, 11.52], [6.21, 4.75, 11.52], [0.65, 2.12, 11.52], [2.11, 6.22, 11.52], [4.75, 0.64, 11.52], [4.9, 0.7, 13.69], [1.97, 6.17, 13.69], [6.17, 4.9, 13.69], [0.7, 1.97, 13.69], [-0.0, 6.86, 13.67], [2.78, 1.34, 13.63], [4.09, 5.53, 13.63], [5.53, 2.78, 13.63], [1.34, 4.09, 13.63], [1.48, 4.15, 15.8], [5.39, 2.72, 15.8], [2.72, 1.48, 15.8], [4.15, 5.38, 15.8], [3.43, 3.43, 15.81], [6.23, 4.78, 15.8], [0.63, 2.08, 15.8], [2.08, 6.23, 15.8], [4.78, 0.63, 15.8], [4.84, 0.73, 17.86], [2.02, 6.13, 17.86], [6.13, 4.84, 17.86], [0.73, 2.02, 17.86], [-0.0, 0.0, 18.16], [2.79, 1.38, 18.0], [4.08, 5.49, 18.0], [5.49, 2.79, 18.0], [1.38, 4.08, 18.0], [5.14, 1.73, 33.37], [1.72, 1.72, 33.37], [3.42, 3.44, 30.55], [3.43, 0.0, 31.08], [5.14, 1.72, 28.19], [1.71, 1.72, 28.19], [3.43, 3.43, 25.68], [3.43, 0.0, 25.68], [5.13, 1.84, 23.02], [1.84, 1.73, 23.02], [3.43, 3.43, 19.33], [3.43, 0.0, 20.72], [1.71, 5.16, 33.37], [5.15, 5.15, 33.37], [6.85, 0.0, 30.55], [6.86, 3.44, 31.08], [1.71, 5.15, 28.19], [5.14, 5.15, 28.19], [6.86, 0.0, 25.68], [6.86, 3.43, 25.68], [1.73, 5.03, 23.02], [5.02, 5.14, 23.02], [6.86, 0.0, 20.81], [-0.0, 3.43, 20.72]], "largest_force_eV_per_A": 0.069}, "notes_on_the_results": {"warnings": ["The joined cell has rearranged, moving an atom of La in LaPb₃ by 1.3 Å, and another search could end elsewhere."]}, "run_times": ["structure search with the learned potential PET-MAD and D3 (78 atoms): 141 s on 16 vCPUs (AMD EPYC).", "r²SCAN+rVV10 relaxation of a slab in our DFT code, 5 runs (24 to 78 atoms): 16 to 205 s each on 16 vCPUs (AMD EPYC, Intel Xeon).", "r²SCAN+rVV10 single point of a slab in our DFT code, 5 runs (24 to 78 atoms): 38 to 134 s each on 16 vCPUs (AMD EPYC)."]}